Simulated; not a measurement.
{"formula": "Na2Ca3Al2F14", "space_group": "I2_13", "property": "Raman spectrum", "method": {"name": "harmonic modes at Γ, from force constants, Born charges and Raman tensors by perturbation theory in r²SCAN, with Placzek's formula for a powder's areas at 532 nm and 300 K, off resonance", "program": "The DFT code, with our own scripts for the modes, their symmetries and their areas", "known_error": "In our tests on 40 insulators, half of 110 measured Raman lines were met within 1.4%, and nine in ten within 7%; the line of largest area was the one that is measured strongest in 8 of 10 crystals (whose spectra we took from memory), and no efficiency was set against a measured one."}, "notes": ["Strongest means of largest area. Widths aren't calculated, and a narrow line may stand taller.", "Only a few kinds of bond are examined in naming a mode's motion, so it may also stretch others.", "Stability away from Γ wasn't calculated.", "The remaining notes are on the crystal's structure and ground state.", "The gap of a halide in r²SCAN is typically 25 to 35% too narrow, by our tests."], "structure": {"cell": {"a": 10.201}, "sites": [["Na", "8a", 0.0844, 0.0844, 0.0844], ["Ca", "12b", 0.4663, 0, 0.25], ["Al", "8a", 0.2472, 0.2472, 0.2472], ["F", "8a", 0.4605, 0.4605, 0.4605], ["F", "24c", 0.1194, 0.136, 0.3058], ["F", "24c", 0.1364, 0.3631, 0.8142]], "relaxed_in": "r²SCAN", "starting_structure": "a measured one from the Crystallography Open Database"}, "values": {"lines_allowed_by_symmetry": 51, "strongest_line_cm-1": 542, "strongest_line_percent_of_area": 25, "strongest_line_efficiency_1e-9_per_cm_per_sr": 4.8, "total_efficiency_1e-9_per_cm_per_sr": 19, "lines": [{"frequency_cm-1": 82, "symmetry": "T", "area_percent_of_strongest": 8, "kinetic_energy_and_motion": "Na 78%, F 18%"}, {"frequency_cm-1": 93, "symmetry": "T", "area_percent_of_strongest": 2, "kinetic_energy_and_motion": "Na 49%, F 36%"}, {"frequency_cm-1": 104, "symmetry": "E", "area_percent_of_strongest": 9, "kinetic_energy_and_motion": "F 48%, Na 31%"}, {"frequency_cm-1": 109, "symmetry": "T", "area_percent_of_strongest": "<1", "kinetic_energy_and_motion": "F 79%"}, {"frequency_cm-1": 113, "symmetry": "T", "area_percent_of_strongest": 3, "kinetic_energy_and_motion": "F 89%; turns AlF₆ groups"}, {"frequency_cm-1": 114, "symmetry": "A", "area_percent_of_strongest": 11, "kinetic_energy_and_motion": "F 92%; turns AlF₆ groups"}, {"frequency_cm-1": 124, "symmetry": "E", "area_percent_of_strongest": 7, "kinetic_energy_and_motion": "F 56%, Na 38%"}, {"frequency_cm-1": 126, "symmetry": "T", "area_percent_of_strongest": 12, "kinetic_energy_and_motion": "F 64%, Na 28%"}, {"frequency_cm-1": 135, "symmetry": "T", "area_percent_of_strongest": 20, "kinetic_energy_and_motion": "F 45%, Na 29%, Ca 20%"}, {"frequency_cm-1": 146, "symmetry": "A", "area_percent_of_strongest": 3, "kinetic_energy_and_motion": "F 71%"}, {"frequency_cm-1": 158, "symmetry": "E", "area_percent_of_strongest": 27, "kinetic_energy_and_motion": "F 55%, Na 27%"}, {"frequency_cm-1": 162, "symmetry": "T", "area_percent_of_strongest": 5, "kinetic_energy_and_motion": "F 89%"}, {"frequency_cm-1": 182, "symmetry": "T", "area_percent_of_strongest": 5, "kinetic_energy_and_motion": "Ca 60%, F 34%"}, {"frequency_cm-1": 191, "symmetry": "T", "area_percent_of_strongest": 1, "kinetic_energy_and_motion": "Ca 56%, F 38%"}, {"frequency_cm-1": 198, "symmetry": "A", "area_percent_of_strongest": 13, "kinetic_energy_and_motion": "F 76%"}, {"frequency_cm-1": 206, "symmetry": "T", "area_percent_of_strongest": "<1", "kinetic_energy_and_motion": "F 51%, Ca 39%"}, {"frequency_cm-1": 211, "symmetry": "E", "area_percent_of_strongest": 4, "kinetic_energy_and_motion": "F 59%, Ca 39%"}, {"frequency_cm-1": 212, "symmetry": "T", "area_percent_of_strongest": "<1", "kinetic_energy_and_motion": "F 85%; bends AlF₆ groups"}, {"frequency_cm-1": 222, "symmetry": "T", "area_percent_of_strongest": 5, "kinetic_energy_and_motion": "F 56%, Ca 36%"}, {"frequency_cm-1": 229, "symmetry": "A", "area_percent_of_strongest": 2, "kinetic_energy_and_motion": "Ca 69%, F 31%"}, {"frequency_cm-1": 239, "symmetry": "T", "area_percent_of_strongest": 2, "kinetic_energy_and_motion": "F 94%; bends AlF₆ groups"}, {"frequency_cm-1": 249, "symmetry": "A", "area_percent_of_strongest": 5, "kinetic_energy_and_motion": "F 72%, Na 18%"}, {"frequency_cm-1": 256, "symmetry": "T", "area_percent_of_strongest": 11, "kinetic_energy_and_motion": "F 74%, Ca 24%; bends AlF₆ groups"}, {"frequency_cm-1": 265, "symmetry": "E", "area_percent_of_strongest": 4, "kinetic_energy_and_motion": "F 79%, Ca 21%; bends AlF₆ groups"}, {"frequency_cm-1": 270, "symmetry": "T", "area_percent_of_strongest": "<1", "kinetic_energy_and_motion": "Ca 66%, F 30%"}, {"frequency_cm-1": 282, "symmetry": "T", "area_percent_of_strongest": "<1", "kinetic_energy_and_motion": "Ca 51%, F 38%"}, {"frequency_cm-1": 307, "symmetry": "T", "area_percent_of_strongest": 32, "kinetic_energy_and_motion": "F 57%, Na 33%"}, {"frequency_cm-1": 314, "symmetry": "A", "area_percent_of_strongest": 1, "kinetic_energy_and_motion": "Na 50%, F 46%"}, {"frequency_cm-1": 317, "symmetry": "T", "area_percent_of_strongest": 10, "kinetic_energy_and_motion": "F 75%"}, {"frequency_cm-1": 320, "symmetry": "T", "area_percent_of_strongest": 1, "kinetic_energy_and_motion": "F 81%"}, {"frequency_cm-1": 332, "symmetry": "E", "area_percent_of_strongest": 29, "kinetic_energy_and_motion": "F 86%"}, {"frequency_cm-1": 333, "symmetry": "T", "area_percent_of_strongest": 8, "kinetic_energy_and_motion": "F 91%; bends AlF₆ groups"}, {"frequency_cm-1": 349, "symmetry": "T", "area_percent_of_strongest": 10, "kinetic_energy_and_motion": "F 90%; bends AlF₆ groups"}, {"frequency_cm-1": 355, "symmetry": "E", "area_percent_of_strongest": 3, "kinetic_energy_and_motion": "F 94%; bends AlF₆ groups"}, {"frequency_cm-1": 356, "symmetry": "A", "area_percent_of_strongest": "<1", "kinetic_energy_and_motion": "F 92%; bends AlF₆ groups"}, {"frequency_cm-1": 365, "symmetry": "T", "area_percent_of_strongest": 2, "kinetic_energy_and_motion": "F 91%; bends AlF₆ groups"}, {"frequency_cm-1": 387, "symmetry": "T", "area_percent_of_strongest": 2, "kinetic_energy_and_motion": "F 95%"}, {"frequency_cm-1": 399, "symmetry": "E", "area_percent_of_strongest": 1, "kinetic_energy_and_motion": "F 98%"}, {"frequency_cm-1": 403, "symmetry": "T", "area_percent_of_strongest": "<1", "kinetic_energy_and_motion": "F 77%, Al 18%; bends AlF₆ groups"}, {"frequency_cm-1": 411, "symmetry": "T", "area_percent_of_strongest": 3, "kinetic_energy_and_motion": "F 81%; bends AlF₆ groups"}, {"frequency_cm-1": 423, "symmetry": "A", "area_percent_of_strongest": "<1", "kinetic_energy_and_motion": "F 88%; bends AlF₆ groups"}, {"frequency_cm-1": 432, "symmetry": "T", "area_percent_of_strongest": "<1", "kinetic_energy_and_motion": "F 76%, Al 19%"}, {"frequency_cm-1": 445, "symmetry": "E", "area_percent_of_strongest": 7, "kinetic_energy_and_motion": "F 80%, Al 16%; bends AlF₆ groups"}, {"frequency_cm-1": 448, "symmetry": "T", "area_percent_of_strongest": "<1", "kinetic_energy_and_motion": "F 82%; stretches Al–F antisymmetrically"}, {"frequency_cm-1": 540, "symmetry": "T", "area_percent_of_strongest": "<1", "kinetic_energy_and_motion": "F 76%, Al 21%; stretches Al–F"}, {"frequency_cm-1": 542, "symmetry": "A", "area_percent_of_strongest": 100, "kinetic_energy_and_motion": "F 85%; stretches Al–F"}, {"frequency_cm-1": 599, "symmetry": "T", "area_percent_of_strongest": 12, "kinetic_energy_and_motion": "F 51%, Al 48%; stretches Al–F antisymmetrically"}, {"frequency_cm-1": 608, "symmetry": "T", "area_percent_of_strongest": 3, "kinetic_energy_and_motion": "F 53%, Al 46%; stretches Al–F antisymmetrically"}, {"frequency_cm-1": 635, "symmetry": "E", "area_percent_of_strongest": 1, "kinetic_energy_and_motion": "Al 55%, F 44%; stretches Al–F antisymmetrically"}, {"frequency_cm-1": 637, "symmetry": "A", "area_percent_of_strongest": 11, "kinetic_energy_and_motion": "Al 50%, F 48%; stretches Al–F antisymmetrically"}, {"frequency_cm-1": 638, "symmetry": "T", "area_percent_of_strongest": "<1", "kinetic_energy_and_motion": "Al 51%, F 47%; stretches Al–F antisymmetrically"}], "optical_modes_by_where_symmetry_allows_them": {"Raman": "10A + 10E", "Raman and infrared": "31T"}, "mean_electronic_permittivity": 1.98}, "ground_state": {"method": "r²SCAN", "program": "dft", "energy_above_hull_meV_per_atom": 0, "magnetic_order": "none"}, "notes_on_the_results": {"notes": ["In the vibration at 542 cm⁻¹, with the largest move of an atom taken as 0.1 Å, the first-order changes of length include +0.03 to +0.14 Å for Al–F (1.79 to 1.83 Å long, and changing most at 1.83), −0.08 to 0.00 Å for Na–F (2.19 to 2.54 Å long, and changing most at 2.54) and −0.06 to 0.00 Å for Ca–F (2.31 to 2.46 Å long, and changing most at 2.32).", "For the three strongest lines, the sites with at least 15% of the kinetic energy are: F2 (56%) and F3 (29%) in the A line at 542 cm⁻¹; F1 (34%), Na (33%) and F3 (18%) in the T line at 307 cm⁻¹; F1 (57%) and F2 (24%) in the E line at 332 cm⁻¹. An element's sites are numbered in the structure's order.", "Polar modes are given at their transverse frequencies, with only the Raman area that is scattered within about 15 cm⁻¹ of those. Their longitudinal and oblique waves scatter at other frequencies, up to 685 cm⁻¹, and are left out of the lines, the total and the shares."]}, "run_times": {"this_property": ["r²SCAN DFPT Γ-point phonons, permittivity and Born charges with their ground state (42 atoms, 3×3×3 k-mesh, further k-points of its own for the field's response): 2.5 min on 16 vCPUs (Intel Xeon).", "r²SCAN DFPT Raman tensors and χ⁽²⁾ with their ground state (42 atoms, 2×2×2 k-mesh, further k-points of its own for the field's response): 93 s on 16 vCPUs (Intel Xeon).", "Together these used 65 vCPU-minutes."]}}